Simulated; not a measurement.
{"series": "Core levels after a step on several surfaces: CoCp(CO)₂ dissociates at its bond to CO", "what_changes": "the surface", "about": "These values are gathered from the members' own records, and the series may have further members that aren't given here. A pair of members is compared in the methods that have both. The methods disagree on it if two put it in opposite orders, each by more than any stated margin, and it's otherwise too close to tell if one is within that margin. Signs are counted likewise. A percentage is null where the mean size is within the margin. Agreement between methods doesn't show that they're right.", "quantities": [{"quantity": "Co 2p3/2 binding energy from the Fermi level, in eV", "methods_and_checks": ["Plane-wave PAW DFT in VASP 6.6.1, as the difference of total energies with and without a core hole, corrected on a surface for the hole's periodic images. Each functional takes the same structure, which r²SCAN+rVV10 in our DFT code relaxed, mostly from a learned potential's proposal. Each element's binding energies are tied to one measured line, so the functionals' agreement on their size shows little, and it's their changes between members that test them. The runs have a frozen core, and on our test molecules r²SCAN's 2p shifts of Al, Si, P and S were on average 6 to 7% larger than all-electron PySCF's, by up to 0.6 eV, and some metals' were off by as large a share or more. A small shift whose initial- and final-state parts nearly cancel can be off by a larger one. A member with unlike atoms of an element gives the sort that its note names. Unless the quantity names an element, that atom can be of another element from one member to the next, as the one that binds comes first. Outside metals each face has its own zero, its vacuum level, so a change of binding energy between faces includes that of their potentials, and spectra wouldn't show it as it stands. Members can differ in their site and coverage, and their own records have the known errors."], "members": [{"member": "bare Al(111)", "note": "2p3/2 of Co in C6H5CoO, bonded to 6 C, and to 3 Al of the surface; its sort is unchecked against measurements", "r²SCAN": 779.18, "RPBE": 779.17, "PBEsol": 779.18}, {"member": "bare Cu(100)", "note": "2p3/2 of Co in C6H5CoO, bonded to 6 C, and to 4 Cu of the surface; its sort is unchecked against measurements", "r²SCAN": 778.69, "RPBE": 778.72, "PBEsol": 778.74}, {"member": "bare Cu(110)", "note": "2p3/2 of Co in C6H5CoO, bonded to 6 C, and to 4 Cu of the surface; its sort is unchecked against measurements", "r²SCAN": 778.39, "RPBE": 778.45, "PBEsol": 778.48}, {"member": "bare Cu(111)", "note": "2p3/2 of Co in C6H5CoO, bonded to 6 C, and to 3 Cu of the surface; its own record has a doubt; its sort is unchecked against measurements", "r²SCAN": 778.54, "RPBE": 778.57, "PBEsol": 778.6}, {"member": "bare Ir(111)", "note": "2p3/2 of Co in C6H5CoO, bonded to 6 C, and to 3 Ir of the surface; its own record has a doubt; its sort is unchecked against measurements", "r²SCAN": 778.69, "RPBE": 778.69, "PBEsol": 778.71}, {"member": "bare Mo(110)", "note": "2p3/2 of Co in C6H5CoO, bonded to 6 C, and to 2 Mo of the surface; its sort is unchecked against measurements", "r²SCAN": 778.83, "RPBE": 778.87, "PBEsol": 778.89}, {"member": "bare Ni(111)", "note": "2p3/2 of Co in C6H5CoO, bonded to 6 C, and to 2 Ni of the surface; its own record has a doubt; its sort is unchecked against measurements", "r²SCAN": 778.6, "RPBE": 778.6, "PBEsol": 778.62}, {"member": "bare Pt(111)", "note": "2p3/2 of Co in C6H5CoO, bonded to 6 C, and to 2 Pt of the surface; its own record has a doubt; its sort is unchecked against measurements", "r²SCAN": 778.63, "RPBE": 778.62, "PBEsol": 778.65}, {"member": "bare Rh(111)", "note": "2p3/2 of Co in C6H5CoO, bonded to 6 C, and to 2 Rh of the surface; its sort is unchecked against measurements", "r²SCAN": 778.72, "RPBE": 778.73, "PBEsol": 778.75}, {"member": "bare Ti(0001)", "note": "2p3/2 of Co in C6H5CoO, bonded to 6 C, and to 3 Ti of the surface; its sort is unchecked against measurements", "r²SCAN": 778.62, "RPBE": 778.67, "PBEsol": 778.7}, {"member": "bare TiN(100)", "note": "2p3/2 of Co in C6H5CoO, bonded to 6 C, and to Ti of the surface; its own record has a doubt; its sort is unchecked against measurements", "r²SCAN": 778.79, "RPBE": 778.74, "PBEsol": 778.73}, {"member": "bare W(110)", "note": "2p3/2 of Co in C6H5CoO, bonded to 6 C, and to 3 W of the surface; its sort is unchecked against measurements", "r²SCAN": 778.99, "RPBE": 779.02, "PBEsol": 779.04}], "agreement": {"margin": 0.1, "all methods": {"on_each_member's_sign": {"agree": 12, "disagree": 0}, "on_each_pair's_order": {"agree": 43, "disagree": 0, "too_close_to_tell": 23}}, "RPBE against r²SCAN": {"on_each_member's_sign": {"agree": 12, "disagree": 0}, "on_each_pair's_order": {"agree": 44, "disagree": 0, "too_close_to_tell": 22}, "mean_difference": 0.015, "mean_absolute_difference_as_percent_of_the_mean_size": 0.0, "mean_absolute_difference_in_changes_between_members_as_percent_of_their_mean_size": 15.3}, "PBEsol against r²SCAN": {"on_each_member's_sign": {"agree": 12, "disagree": 0}, "on_each_pair's_order": {"agree": 43, "disagree": 0, "too_close_to_tell": 23}, "mean_difference": 0.035, "mean_absolute_difference_as_percent_of_the_mean_size": 0.0, "mean_absolute_difference_in_changes_between_members_as_percent_of_their_mean_size": 19.1}}}, {"quantity": "C 1s binding energy from the Fermi level, in eV", "methods_and_checks": ["Plane-wave PAW DFT in VASP 6.6.1, as the difference of total energies with and without a core hole, corrected on a surface for the hole's periodic images. Each functional takes the same structure, which r²SCAN+rVV10 in our DFT code relaxed, mostly from a learned potential's proposal. Each element's binding energies are tied to one measured line, so the functionals' agreement on their size shows little, and it's their changes between members that test them. The runs have a frozen core, and on our test molecules r²SCAN's 2p shifts of Al, Si, P and S were on average 6 to 7% larger than all-electron PySCF's, by up to 0.6 eV, and some metals' were off by as large a share or more. A small shift whose initial- and final-state parts nearly cancel can be off by a larger one. A member with unlike atoms of an element gives the sort that its note names. Unless the quantity names an element, that atom can be of another element from one member to the next, as the one that binds comes first. Outside metals each face has its own zero, its vacuum level, so a change of binding energy between faces includes that of their potentials, and spectra wouldn't show it as it stands. Members can differ in their site and coverage, and their own records have the known errors."], "members": [{"member": "bare Al(111)", "note": "1s of C in CO, bonded to O, and to Al of the surface; its sort is unchecked against measurements", "r²SCAN": 285.73, "RPBE": 285.53, "PBEsol": 285.75}, {"member": "bare Cu(100)", "note": "1s of C in CO, bonded to O, and to 4 Cu of the surface; its sort is unchecked against measurements", "r²SCAN": 285.5, "RPBE": 285.43, "PBEsol": 285.68}, {"member": "bare Cu(110)", "note": "1s of C in C6H5CoO, bonded to O and Co, and to 2 Cu of the surface; its sort is unchecked against measurements", "r²SCAN": 285.61, "RPBE": 285.57, "PBEsol": 285.78}, {"member": "bare Cu(111)", "note": "1s of C in CO, bonded to O, and to 3 Cu of the surface; its own record has a doubt; its sort is unchecked against measurements", "r²SCAN": 285.65, "RPBE": 285.56, "PBEsol": 285.79}, {"member": "bare Ir(111)", "note": "1s of C in CO, bonded to O, and to 3 Ir of the surface; its own record has a doubt; its sort is unchecked against measurements", "r²SCAN": 285.48, "RPBE": 285.44, "PBEsol": 285.63}, {"member": "bare Mo(110)", "note": "1s of C in C6H5CoO, bonded to O and Co, and to 3 Mo of the surface; its sort is unchecked against measurements", "r²SCAN": 284.4, "RPBE": 284.48, "PBEsol": 284.69}, {"member": "bare Ni(111)", "note": "1s of C in CO, bonded to O, and to 3 Ni of the surface; its sort is unchecked against measurements", "r²SCAN": 285.27, "RPBE": 285.23, "PBEsol": 285.44}, {"member": "bare Pd(111)", "note": "1s of C in CO, bonded to O, and to 3 Pd of the surface; its own record has a doubt; its sort is unchecked against measurements", "r²SCAN": 285.58, "RPBE": 285.54, "PBEsol": 285.73}, {"member": "bare Pt(111)", "note": "1s of C in CO, bonded to O, and to 2 Pt of the surface; its own record has a doubt; its sort is unchecked against measurements", "r²SCAN": 286.07, "RPBE": 285.96, "PBEsol": 286.15}, {"member": "bare Rh(111)", "note": "1s of C in CO, bonded to O, and to 3 Rh of the surface; its sort is unchecked against measurements", "r²SCAN": 285.27, "RPBE": 285.24, "PBEsol": 285.43}, {"member": "bare Ti(0001)", "note": "1s of C in CO, bonded to O, and to 3 Ti of the surface; its sort is unchecked against measurements", "r²SCAN": 283.58, "RPBE": 283.64, "PBEsol": 283.89}, {"member": "bare TiN(100)", "note": "1s of C in CO, bonded to O, and to Ti of the surface; its own record has a doubt; its sort is unchecked against measurements", "r²SCAN": 285.91, "RPBE": 285.71, "PBEsol": 285.97}, {"member": "bare W(110)", "note": "1s of C in CO, bonded to O, and to 4 W of the surface; its sort is unchecked against measurements", "r²SCAN": 284.76, "RPBE": 284.77, "PBEsol": 284.98}], "agreement": {"margin": 0.1, "all methods": {"on_each_member's_sign": {"agree": 13, "disagree": 0}, "on_each_pair's_order": {"agree": 65, "disagree": 0, "too_close_to_tell": 13}}, "RPBE against r²SCAN": {"on_each_member's_sign": {"agree": 13, "disagree": 0}, "on_each_pair's_order": {"agree": 66, "disagree": 0, "too_close_to_tell": 12}, "mean_difference": -0.0546, "mean_absolute_difference_as_percent_of_the_mean_size": 0.0, "mean_absolute_difference_in_changes_between_members_as_percent_of_their_mean_size": 13.1}, "PBEsol against r²SCAN": {"on_each_member's_sign": {"agree": 13, "disagree": 0}, "on_each_pair's_order": {"agree": 66, "disagree": 0, "too_close_to_tell": 12}, "mean_difference": 0.162, "mean_absolute_difference_as_percent_of_the_mean_size": 0.1, "mean_absolute_difference_in_changes_between_members_as_percent_of_their_mean_size": 12.8}}}, {"quantity": "O 1s binding energy from the Fermi level, in eV", "methods_and_checks": ["Plane-wave PAW DFT in VASP 6.6.1, as the difference of total energies with and without a core hole, corrected on a surface for the hole's periodic images. Each functional takes the same structure, which r²SCAN+rVV10 in our DFT code relaxed, mostly from a learned potential's proposal. Each element's binding energies are tied to one measured line, so the functionals' agreement on their size shows little, and it's their changes between members that test them. The runs have a frozen core, and on our test molecules r²SCAN's 2p shifts of Al, Si, P and S were on average 6 to 7% larger than all-electron PySCF's, by up to 0.6 eV, and some metals' were off by as large a share or more. A small shift whose initial- and final-state parts nearly cancel can be off by a larger one. A member with unlike atoms of an element gives the sort that its note names. Unless the quantity names an element, that atom can be of another element from one member to the next, as the one that binds comes first. Outside metals each face has its own zero, its vacuum level, so a change of binding energy between faces includes that of their potentials, and spectra wouldn't show it as it stands. Members can differ in their site and coverage, and their own records have the known errors."], "members": [{"member": "bare Al(111)", "note": "1s of O in C6H5CoO, bonded to C; its sort is unchecked against measurements", "r²SCAN": 532.42, "RPBE": 532.35, "PBEsol": 532.47}, {"member": "bare Cu(100)", "note": "1s of O in C6H5CoO, bonded to C, and to Cu of the surface; its sort is unchecked against measurements", "r²SCAN": 531.45, "RPBE": 531.43, "PBEsol": 531.55}, {"member": "bare Cu(110)", "note": "1s of O in C6H5CoO, bonded to C; its sort is unchecked against measurements", "r²SCAN": 531.2, "RPBE": 531.2, "PBEsol": 531.29}, {"member": "bare Cu(111)", "note": "1s of O in C6H5CoO, bonded to C; its own record has a doubt; its sort is unchecked against measurements", "r²SCAN": 531.56, "RPBE": 531.53, "PBEsol": 531.62}, {"member": "bare Ir(111)", "note": "1s of O in CO, bonded to C; its own record has a doubt; its sort is unchecked against measurements", "r²SCAN": 530.14, "RPBE": 530.17, "PBEsol": 530.28}, {"member": "bare Mo(110)", "note": "1s of O in C6H5CoO, bonded to C, and to 2 Mo of the surface; its sort is unchecked against measurements", "r²SCAN": 531.16, "RPBE": 531.21, "PBEsol": 531.39}, {"member": "bare Ni(111)", "note": "1s of O in C6H5CoO, bonded to C, and to Ni of the surface; its sort is unchecked against measurements", "r²SCAN": 530.84, "RPBE": 530.84, "PBEsol": 530.96}, {"member": "bare Pd(111)", "note": "1s of O in CO, bonded to C; its own record has a doubt; its sort is unchecked against measurements", "r²SCAN": 530.76, "RPBE": 530.77, "PBEsol": 530.84}, {"member": "bare Pt(111)", "note": "1s of O in CO, bonded to C; its own record has a doubt; its sort is unchecked against measurements", "r²SCAN": 531.03, "RPBE": 531.02, "PBEsol": 531.11}, {"member": "bare Rh(111)", "note": "1s of O in C6H5CoO, bonded to C, and to Rh of the surface; its sort is unchecked against measurements", "r²SCAN": 530.73, "RPBE": 530.74, "PBEsol": 530.86}, {"member": "bare Ti(0001)", "note": "1s of O in C6H5CoO, bonded to C, and to 3 Ti of the surface; its sort is unchecked against measurements", "r²SCAN": 532.15, "RPBE": 532.13, "PBEsol": 532.34}, {"member": "bare TiN(100)", "note": "1s of O in C6H5CoO, bonded to C, and to Ti of the surface; its own record has a doubt; its sort is unchecked against measurements", "r²SCAN": 532.22, "RPBE": 532.12, "PBEsol": 532.25}, {"member": "bare W(110)", "note": "1s of O in C6H5CoO, bonded to C, and to W of the surface; its sort is unchecked against measurements", "r²SCAN": 530.66, "RPBE": 530.72, "PBEsol": 530.88}], "agreement": {"margin": 0.1, "all methods": {"on_each_member's_sign": {"agree": 13, "disagree": 0}, "on_each_pair's_order": {"agree": 69, "disagree": 0, "too_close_to_tell": 9}}, "RPBE against r²SCAN": {"on_each_member's_sign": {"agree": 13, "disagree": 0}, "on_each_pair's_order": {"agree": 70, "disagree": 0, "too_close_to_tell": 8}, "mean_difference": -0.00692, "mean_absolute_difference_as_percent_of_the_mean_size": 0.0, "mean_absolute_difference_in_changes_between_members_as_percent_of_their_mean_size": 6.3}, "PBEsol against r²SCAN": {"on_each_member's_sign": {"agree": 13, "disagree": 0}, "on_each_pair's_order": {"agree": 69, "disagree": 0, "too_close_to_tell": 9}, "mean_difference": 0.117, "mean_absolute_difference_as_percent_of_the_mean_size": 0.0, "mean_absolute_difference_in_changes_between_members_as_percent_of_their_mean_size": 9.3}}}, {"quantity": "shift from the substrate's own line, of a surface atom that the species has changed, in eV", "methods_and_checks": ["Plane-wave PAW DFT in VASP 6.6.1, as the difference of total energies with and without a core hole, corrected on a surface for the hole's periodic images. Each functional takes the same structure, which r²SCAN+rVV10 in our DFT code relaxed, mostly from a learned potential's proposal. Each element's binding energies are tied to one measured line, so the functionals' agreement on their size shows little, and it's their changes between members that test them. The runs have a frozen core, and on our test molecules r²SCAN's 2p shifts of Al, Si, P and S were on average 6 to 7% larger than all-electron PySCF's, by up to 0.6 eV, and some metals' were off by as large a share or more. A small shift whose initial- and final-state parts nearly cancel can be off by a larger one. A member with unlike atoms of an element gives the sort that its note names. Unless the quantity names an element, that atom can be of another element from one member to the next, as the one that binds comes first. Outside metals each face has its own zero, its vacuum level, so a change of binding energy between faces includes that of their potentials, and spectra wouldn't show it as it stands. Members can differ in their site and coverage, and their own records have the known errors."], "members": [{"member": "bare Al(111)", "note": "2p3/2 of surface Al bonded to 9 Al, and to C of the species; its sort is unchecked against measurements", "r²SCAN": 0.27, "RPBE": 0.27, "PBEsol": 0.25}, {"member": "bare Cu(100)", "note": "2p3/2 of surface Cu bonded to 8 Cu, and to C of the species; its sort is unchecked against measurements", "r²SCAN": 0.07, "RPBE": 0.06, "PBEsol": 0.06}, {"member": "bare Cu(110)", "note": "2p3/2 of surface Cu bonded to 7 Cu, and to C of the species; the mean of 1 at -0.00 and 1 at 0.54 in r²SCAN; its sort is unchecked against measurements", "r²SCAN": 0.27, "RPBE": 0.26, "PBEsol": 0.26}, {"member": "bare Cu(111)", "note": "2p3/2 of surface Cu bonded to 9 Cu, and to C of the species; its own record has a doubt; its sort is unchecked against measurements", "r²SCAN": 0.21, "RPBE": 0.21, "PBEsol": 0.21}, {"member": "bare Ir(111)", "note": "4f7/2 of surface Ir bonded to 9 Ir, and to C and Co of the species; its own record has a doubt; its sort is unchecked against measurements", "r²SCAN": -0.4, "RPBE": -0.38, "PBEsol": -0.37}, {"member": "bare Mo(110)", "note": "3d5/2 of surface Mo bonded to 10 Mo, and to C and O of the species; its sort is unchecked against measurements", "r²SCAN": -0.04, "RPBE": -0.06, "PBEsol": -0.05}, {"member": "bare Ni(111)", "note": "2p3/2 of surface Ni bonded to 9 Ni, and to C of the species; its own record has a doubt; its sort is unchecked against measurements", "r²SCAN": 0.02, "RPBE": 0.05, "PBEsol": 0.04}, {"member": "bare Pd(111)", "note": "3d5/2 of surface Pd bonded to 9 Pd, and to C of the species; its own record has a doubt; its sort is unchecked against measurements", "r²SCAN": 0.46, "RPBE": 0.4, "PBEsol": 0.36}, {"member": "bare Pt(111)", "note": "4f7/2 of surface Pt bonded to 9 Pt, and to C of the species; its own record has a doubt; its sort is unchecked against measurements", "r²SCAN": 0.5, "RPBE": 0.43, "PBEsol": 0.4}, {"member": "bare Rh(111)", "note": "3d5/2 of surface Rh bonded to 9 Rh, and to C of the species; its sort is unchecked against measurements", "r²SCAN": -0.31, "RPBE": -0.31, "PBEsol": -0.32}, {"member": "bare Ti(0001)", "note": "2p3/2 of surface Ti bonded to 9 Ti, and to C and O of the species; its sort is unchecked against measurements", "r²SCAN": 0.04, "RPBE": 0.04, "PBEsol": 0.04}, {"member": "bare TiN(100)", "note": "2p3/2 of surface Ti bonded to 5 N, and to O of the species; its own record has a doubt; its sort is unchecked against measurements", "r²SCAN": 0.32, "RPBE": 0.26, "PBEsol": 0.26}, {"member": "bare W(110)", "note": "4f7/2 of surface W bonded to 10 W, and to C of the species; its sort is unchecked against measurements", "r²SCAN": -0.2, "RPBE": -0.19, "PBEsol": -0.2}], "agreement": {"margin": 0.1, "all methods": {"on_each_member's_sign": {"agree": 9, "disagree": 0, "too_close_to_tell": 4}, "on_each_pair's_order": {"agree": 63, "disagree": 0, "too_close_to_tell": 15}}, "RPBE against r²SCAN": {"on_each_member's_sign": {"agree": 9, "disagree": 0, "too_close_to_tell": 4}, "on_each_pair's_order": {"agree": 65, "disagree": 0, "too_close_to_tell": 13}, "mean_difference": -0.0131, "mean_absolute_difference_as_percent_of_the_mean_size": 9.3, "mean_absolute_difference_in_changes_between_members_as_percent_of_their_mean_size": 10.6}, "PBEsol against r²SCAN": {"on_each_member's_sign": {"agree": 9, "disagree": 0, "too_close_to_tell": 4}, "on_each_pair's_order": {"agree": 63, "disagree": 0, "too_close_to_tell": 15}, "mean_difference": -0.0208, "mean_absolute_difference_as_percent_of_the_mean_size": 11.9, "mean_absolute_difference_in_changes_between_members_as_percent_of_their_mean_size": 13.1}}}]}